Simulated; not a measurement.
{"material": "amorphous Hf₇₈Nb₁₅Al₇ oxide", "family": "amorphous high-κ oxides", "design": {"base": "Hf", "second": "Nb", "second_percent": 15, "third": "Al", "third_percent": 7, "fourth": null, "fourth_percent": 0, "nitrogen": 0}, "nominal_atomic_percent": {"Al": 2.3, "Hf": 25.66, "Nb": 4.93, "O": 67.11}, "method": "The learned potential PET-MAD-S 1.6 cooled 6 melts of about 100 atoms (starting temperature 4100 to 4500 K) at 90 to 99 K/ps, with its pressure corrected to DFT's, to 45% of their starting temperature, and then to 300 K in a few ps. r²SCAN+rVV10 then relaxed each glass's atoms and volume at 0 K. Springs kept the hot anions from pairing. So fast a quench leaves more disorder than a real glass has, and the composition may really crystallise or unmix. VASP then calculated the cells in r²SCAN+rVV10 at one k-point, without spin. A cell counts as relaxed if no force is over 0.15 eV/Å. A learned potential proposes how the ions follow a strain or a field, and directions in which it slides are pinned. That can leave one cell's modulus a fifth too high. The moduli are Voigt's averages, an upper bound. Neighbours are counted within 1.32 times the cation's usual distance to its three nearest anions, and their means are over the cations. The mean bond length averages each kind of bond's median. The formation energy is from the elements' crystals and molecules, whose runs had their own cutoff and k-meshes, with no correction. The electrons' responses are plain r²SCAN's. The spectrum is of independent electrons on a finer mesh, with the empty bands raised by HSE06's shift. Tauc's line is fitted where α is 30,000 to 200,000 per cm, and no gap is given where it ends well below the cells' lowest transitions. The index is at 633 nm, from ε∞ in a finite field, with that spectrum's dispersion.", "check_against_measurements": {"summary": "Against measurements on dense films and bulk glasses of oxides and oxynitrides, this method's mean error, and its root-mean-square error in a change, were: density 1% low and 5% (45 cases); Young's modulus 18% low and 21% (29 cases); index 1% high and 3% (34 cases); dielectric constant κ 3% low and 37% (76 cases); Tauc gap 13% low and 23% (31 cases, and 1 with no value). Over amorphous materials of all sorts, they were 1% high and 2% for 50 bond lengths, and 1% high and 13% for 53 coordination numbers. No formation energy or thermal conductivity was compared.", "properties": {"density": {"bar": "met", "least_change_taken_as_resolved": "12%"}, "Young's modulus": {"bar": "missed, with an error in a change of 21% (23% among films), against a bar of 11% and 64% for predicting no change", "least_change_taken_as_resolved": "26%"}, "refractive index": {"bar": "missed, with an error in a change of 4.1% among films, against a bar of 3.5% and 19% for predicting no change", "least_change_taken_as_resolved": "7%"}, "dielectric constant κ": {"bar": "missed, with an error in a change of 37% (45% among films), against a bar of 15% and 90% for predicting no change", "least_change_taken_as_resolved": "57%"}, "Tauc gap": {"bar": "missed, with an error in a change of 23%, against a bar of 9% and 39% for predicting no change", "least_change_taken_as_resolved": "26%"}, "mean bond length": {"bar": "missed, with an error in a change of 2.7% among films, against a bar of 2% and 22% for predicting no change", "least_change_taken_as_resolved": "4%"}, "mean coordination number": {"bar": "missed, with an error in a change of 13% (15% among films), against a bar of 10% and 69% for predicting no change", "least_change_taken_as_resolved": "17%"}}}, "density_g_per_cm3": {"mean": 8.401, "standard_error": 0.138, "cells": 6}, "youngs_modulus_gpa": {"mean": 144.178, "standard_error": 7.509, "cells": 6}, "refractive_index": {"mean": 2.116, "standard_error": 0.018, "cells": 4}, "static_dielectric_constant": {"mean": 19.054, "standard_error": 0.593, "cells": 4}, "tauc_gap_ev": {"mean": 4.379, "standard_error": 0.06, "cells": 4}, "mean_coordination": {"mean": 6.364, "standard_error": 0.081, "cells": 6}, "mean_bond_length_angstrom": {"mean": 2.079, "standard_error": 0.005, "cells": 6}, "formation_energy_ev_per_atom": {"mean": -3.545, "standard_error": 0.01, "cells": 6}, "reuss_lower_bound_on_youngs_modulus_gpa": 126.221, "neighbours": {"Al": {"O": {"number": 4.643, "median_distance_angstrom": 1.817}}, "Hf": {"O": {"number": 6.63, "median_distance_angstrom": 2.111}}, "Nb": {"O": {"number": 5.8, "median_distance_angstrom": 1.984}}, "O": {"Al": {"number": 0.161, "median_distance_angstrom": 1.817}, "Hf": {"number": 2.527, "median_distance_angstrom": 2.111}, "Nb": {"number": 0.431, "median_distance_angstrom": 1.984}}}, "spectrum": {"note": "Near and below the gap it includes the defect states that so fast a quench leaves.", "photon_energy_ev": [3.4, 3.9, 4.4, 4.9, 5.4, 5.9, 6.4, 6.9, 7.4], "epsilon_2": [0.0, 0.003, 0.028, 0.243, 0.769, 1.495, 2.174, 3.01, 4.087]}, "notes_on_the_results": {"remarks": ["HSE06's highest filled and lowest empty levels at Γ, which may be a defect's, lie 4.51, 3.91, 4.57, 4.17 eV apart in the cells. It puts the six levels on each side of the gap 1.13 eV further apart, on average, than r²SCAN does.", "Tauc's line is fitted to the cells' mean r²SCAN spectrum of independent electrons, raised by that much, where α is 30,000 to 200,000 cm⁻¹. α first reaches 10,000 cm⁻¹ at 4.70 eV and 100,000 cm⁻¹ at 5.50 eV.", "The cells' own indices are 2.111, 2.160, 2.121, 2.072, and those cells' mean density is 8.430 g/cm³."]}, "run_times": ["melt and quench on the learned potential PET-MAD-S 1.6 (with VASP's single points, to correct its pressure), 6 runs (98 to 103 atoms): 6,645 to 8,785 s each on 4 vCPUs (AMD EPYC).", "r²SCAN+rVV10 relaxation in VASP, 6 runs (98 to 103 atoms): 451 to 1,368 s each on 16 vCPUs (AMD EPYC, Intel Xeon).", "r²SCAN response to a field in VASP, 4 runs (98 to 103 atoms): 1,246 to 2,155 s each on 16 vCPUs (AMD EPYC, Intel Xeon).", "r²SCAN+rVV10 force constants in VASP, 4 runs (98 to 103 atoms): 763 to 1,267 s each on 16 vCPUs (AMD EPYC, Intel Xeon).", "r²SCAN+rVV10 elastic constants in VASP, 6 runs (98 to 103 atoms): 1,220 to 1,778 s each on 16 vCPUs (AMD EPYC, Intel Xeon).", "HSE06 levels in VASP, 4 runs (98 to 103 atoms): 228 to 371 s each on 16 vCPUs (AMD EPYC).", "r²SCAN optical spectrum in VASP, 4 runs (98 to 103 atoms): 604 to 968 s each on 16 vCPUs (AMD EPYC)."]}